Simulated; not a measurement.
{"formula": "HfAu3", "space_group": "I4/mmm", "property": "electric field gradients and quadrupole couplings", "method": {"name": "r²SCAN", "program": "dft", "known_error": "These runs use's own PAW data, which differ from the ground state's."}, "notes": ["The gradients are for atoms at rest. Vzz is the tensor's principal value of largest size. A coupling is the size of eQVzz/h, for the isotope's tabulated quadrupole moment Q (Stone, IAEA, INDC(NDS)-0833, 2021). A site's number counts its element's sites in the structure's order.", "Spin–orbit coupling is left out, which can move the gradients at and beside Hf and Au. In our tests it moved some heavy elements' by next to nothing, and Bi's in Bi₂Se₃ by over half."], "caution": "Some of these results are doubtful; see the notes after them.", "values": {"sites": {"Hf": {"Vzz_1e21_V_per_m2": 8.5, "asymmetry": 0.0, "isotope": "177Hf", "quadrupole_coupling_size_MHz": 693, "highest_NQR_line_MHz": 148}, "Au1": {"Vzz_1e21_V_per_m2": 4.21, "asymmetry": 0.0, "Vzz_axis": "along c", "isotope": "197Au", "quadrupole_coupling_size_MHz": 55.7, "highest_NQR_line_MHz": 27.9}, "Au2": {"Vzz_1e21_V_per_m2": -8.04, "asymmetry": 0.0, "Vzz_axis": "along c", "isotope": "197Au", "quadrupole_coupling_size_MHz": 106, "highest_NQR_line_MHz": 53.1}}}, "structure": {"cell": {"a": 4.323, "c": 7.722}, "sites": [["Hf", "2a", 0, 0, 0], ["Au", "2b", 0, 0, 0.5], ["Au", "4d", 0, 0.5, 0.25]], "relaxed_in": "r²SCAN", "starting_structure": "a calculated one from the Alexandria database"}, "ground_state": {"method": "r²SCAN", "program": "dft", "energy_above_hull_meV_per_atom": 57, "magnetic_order": "none"}, "notes_on_the_results": {"notes": ["By Löwdin's projections in the DFT code, Au1's d orbitals hold 9.65 electrons, and dxy + dx²−y² − (dxz + dyz)/2 − dz² is −0.04, with z along the axis of Vzz; Au2's d orbitals hold 9.59 electrons, and dxy + dx²−y² − (dxz + dyz)/2 − dz² is +0.03, with z along the axis of Vzz. These counts move charge from anions to cations, so they compare only between sites with like neighbours, and to about 0.03 electron. A positive imbalance makes Vzz more positive, but uneven p orbitals, which aren't counted, often outweigh it.", "The gradient at Au1 and Au2 is less sure than the known error says. Those of linear gold(I) were 11 to 38% too small, and those of square-planar gold(III) up to 1.9 mm/s off, most of all where the measured one is near zero.", "At Hf, a coarser mesh of k-points may change the gradient by up to a quarter, or by 0.04 × 10²¹ V/m² where it is small.", "The remaining notes are on the crystal's structure and ground state.", "The crystal lies 57 meV per atom above another structure of this formula, one from the Materials Project in space group Pmmn."]}, "run_times": {"this_property": ["r²SCAN single point with electric field gradients (4 atoms, 15,552 k-points): 2.6 min on 4 vCPUs (Intel Xeon).", "r²SCAN single point with electric field gradients on a coarser k-mesh as a check (4 atoms, 5,488 k-points): 97 s on 4 vCPUs (Intel Xeon).", "r²SCAN single point (4 atoms, 15×15×15 k-mesh): 23 s on 4 vCPUs (AMD EPYC).", "Together these used 18 vCPU-minutes."]}}